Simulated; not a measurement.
{"formula": "Bi3FeO7", "space_group": "P2_1", "property": "surface energy and band edges", "of": {"face": "(1 0 0)", "terminations": ["half a plane of O, with 1.5 O (out of 2 O) at 0.21 Å and O at 0.68 Å beneath it as cut", "0.5 O (out of 2 O), with half a plane of O at 0.18 Å and O at 1.42 Å beneath it as cut"]}, "method": {"name": "r²SCAN+U (U = 2.5 eV on Fe) on a slab", "program": "dft"}, "notes": ["The cut isn't flat, but goes round some atoms.", "The slab's two sides differ, so its energy and stress are their means, and any pair of numbers is in the order of the terminations.", "With a U, the d or f electrons at a face may have several states, and no other was sought.", "The slab is bare and stoichiometric. A learned potential (PET-OMat) chose its cut.", "The values leave out spin–orbit coupling.", "The remaining notes are on the crystal's structure and ground state.", "In our tests on oxides, the gap in r²SCAN with a U missed measured ones by 0.5 eV on average, and was about as often too wide as too narrow.", "r²SCAN+U can choose the wrong magnetic order, or give one to a crystal that really has none."], "caution": "Some of these results are doubtful; see the notes after them.", "structure": {"cell": {"a": 6.353, "b": 7.566, "c": 6.683, "beta": 107.32}, "sites": [["Bi", "2a", 0.0103, 0, 0.4937], ["Bi", "2a", 0.4432, 0.7396, 0.4327], ["Bi", "2a", 0.4515, 0.4828, 0.9815], ["Fe", "2a", 0.0138, 0.251, 0.0164], ["O", "2a", 0.0528, 0.2887, 0.308], ["O", "2a", 0.0827, 0.6959, 0.3109], ["O", "2a", 0.109, 0.5005, 0.9503], ["O", "2a", 0.3123, 0.8199, 0.0909], ["O", "2a", 0.3424, 0.2084, 0.0365], ["O", "2a", 0.3481, 0.4963, 0.6493], ["O", "2a", 0.4249, 0.01, 0.6942]], "relaxed_in": "r²SCAN+U (U = 2.5 eV on Fe)", "starting_structure": "a calculated one from the Alexandria database", "slab": {"atoms": 132, "thickness_A": 18.2, "surface_cell": {"a": 7.57, "b": 13.37, "gamma": 90.0}}}, "values": {"mean_surface_energy_J_per_m2": null, "ionisation_energy_eV": null, "electron_affinity_eV": null}, "ground_state": {"method": "r²SCAN+U", "program": "dft", "energy_above_hull_meV_per_atom": 63, "magnetic_order": "antiferromagnetic"}, "notes_on_the_results": {"notes": ["Those differ slightly, which adds to the error of any difference between the runs, and can by itself fail a check.", "As cut, the slab has an electric field inside, from a polar cut or from charge that passes between its sides, and it wasn't relaxed. Another termination of this face needn't have one. Such a field tilts a slab's levels, and makes its energy depend on its thickness. So its figures are unreliable, and none is given as a value.", "The cut breaks 11.9 Bi–O (2.11 to 2.58 Å) and 2.0 Fe–O (2.05 to 2.08 Å) bonds per nm², besides 1.0 Bi–O (2.87 Å) contacts, for the two new faces together.", "The remaining notes are on the crystal's structure and ground state.", "The crystal's relaxation began in space group C222_1 with 22 atoms in the primitive cell, and didn't keep that symmetry.", "The pattern of the opposed spins is in doubt, since the order that was lowest in rougher runs seems to lack a change of structure by which the ground state gained."], "on_the_method": {"known_error": "None applies, since it gives no value."}}, "run_times": {"this_property": ["The learned potential PET-OMat, first guess at the structure, which DFT may not use (44 atoms): 9 s on 4 vCPUs (Intel Xeon).", "The learned potential PET-OMat, screening and relaxations of candidate slabs, 4 runs: from 1.7 min (at most 96 atoms, 1 face) to 13 min (at most 200 atoms, 8 faces) on 16 vCPUs, summing to 21 min.", "r²SCAN+U single point, 20 runs (spin-polarised): from 42 s (44 atoms, 9 k-points, cell with vacuum) to 27 min (132 atoms, 12 k-points, cell with vacuum) on 16 vCPUs (AMD EPYC), summing to 2.4 h.", "r²SCAN+U single point, 6 runs (spin-polarised, cell with vacuum): from 8.9 min to 2.3 h (both of those: 132 atoms, 40 k-points) on 32 vCPUs, summing to 3.6 h.", "r²SCAN+U relaxation in a fixed cell, 7 runs (spin-polarised, cell with vacuum): from 1.9 min (44 atoms, 12 k-points, 10 steps) to 16 min (88 atoms, 8 k-points, 15 steps) on 16 vCPUs (AMD EPYC), summing to 50 min.", "r²SCAN+U relaxation in a fixed cell (132 atoms, 18 k-points, spin-polarised, cell with vacuum, 8 steps): 13 min on 32 vCPUs (AMD EPYC).", "r²SCAN+U single point with band energies, 4 runs (spin-polarised): from 18 s (22 atoms, 24 k-points, bands at 1 k-point) to 13 min (132 atoms, 12 k-points, bands at 17 k-points, cell with vacuum) on 16 vCPUs (AMD EPYC), summing to 20 min.", "HSE06 single point with band energies (22 atoms, 24 k-points, bands at 3 k-points, spin-polarised): 1.8 min on 16 vCPUs (AMD EPYC).", "HSE06 single point (44 atoms, 9 k-points, spin-polarised, cell with vacuum): 48 min on 16 vCPUs (AMD EPYC).", "HSE06 single point (88 atoms, 8 k-points, spin-polarised, cell with vacuum): 3.0 h on 32 vCPUs (AMD EPYC).", "HSE06 single point, with its SCF unconverged (88 atoms, 8 k-points, spin-polarised, cell with vacuum): 17 min on 32 vCPUs (AMD EPYC).", "HSE06 single point (88 atoms, 6 k-points, spin-polarised, cell with vacuum): 19 min on 16 vCPUs (AMD EPYC).", "Together these used 309 vCPU-hours.", "These runs were for 6 cuts of its faces together."]}}